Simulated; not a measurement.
{"formula": "HfAu3Al", "space_group": "Pm-3m", "property": "orbital make-up of the electronic states", "method": {"name": "r²SCAN, with Löwdin's projections of the states", "program": "our DFT code", "known_error": "In our tests on 61 crystals, our DFT code and VASP agreed within 0.05 eV on a centre and 1 point on a share nine times in ten, but another choice of orbitals often changes a share by 10 to 60% of itself, and typically moves a centre by 0.1 eV, or by 0.3 for an early metal's d and 0.7 for a metal's p."}, "notes": ["Our DFT code projects the states on free atoms' orbitals, made orthogonal by Löwdin's method, and our own script averages over energy, so counts and shares are approximate.", "A shell's centre is the mean energy of the middle 80% of its filled states, over all its element's atoms, and its marks are the means around their 10% and 90% points. Its count includes its share of the bonds, so a formally empty shell has one too.", "Energies are from the Fermi level, and states are counted down to −12 eV, or −17 for Hf 5d and Al 3p. A shell may have gaps between its marks, so its centre is a mean and needn't be a level. Weight in a distant band can pull a mark far out, and the centre too.", "Densities of states are of both spins, and are converged to about 5%, except beside narrow peaks and in dips. Those at the Fermi level are averaged over about 0.1 eV, so beside a steep edge they take in its tail.", "The rest of the states lies in shells that aren't named, such as most elements' outer s, or in no orbital, as between the atoms. Most metals' empty p shells aren't projected on, so their neighbours' counts and shares take in part of that weight.", "These states are calculated without spin–orbit coupling, which would split Au 5d and Hf 5d."], "structure": {"cell": {"a": 6.451}, "sites": [["Hf", "3c", 0, 0.5, 0.5], ["Au", "1b", 0.5, 0.5, 0.5], ["Au", "8g", 0.2269, 0.2269, 0.2269], ["Al", "3d", 0.5, 0, 0]], "relaxed_in": "r²SCAN", "starting_structure": "a calculated one from the Alexandria database"}, "values": {"filled_shells": {"Hf 5d": {"electrons_per_atom": 3.1, "centre_eV": -3.05, "lower_mark_eV": -6.8, "upper_mark_eV": -0.3}, "Au 5d": {"electrons_per_atom": 9.6, "centre_eV": -5.16, "lower_mark_eV": -6.6, "upper_mark_eV": -3.3}, "Al 3p": {"electrons_per_atom": 2.7, "centre_eV": -3.92, "lower_mark_eV": -7.5, "upper_mark_eV": -0.6}}, "states_at_the_fermi_level_per_eV_per_atom": 0.45, "mean_states_per_eV_per_atom_in_ranges_from_the_fermi_level": {"−1.5 to 0 eV": 0.45, "−0.3 to 0 eV": 0.51, "0 to 0.3 eV": 0.4, "0 to 1.5 eV": 0.37}, "shares_at_the_fermi_level_percent": {"Hf 5d": 51, "Al 3p": 16, "Au 5d": 15, "the rest": 17}, "states_at_the_fermi_level_per_eV_per_atom_of_its_element": {"Hf 5d": 1.15, "Au 5d": 0.12, "Al 3p": 0.37}}, "ground_state": {"method": "r²SCAN", "program": "our DFT code", "energy_above_hull_meV_per_atom": 61, "magnetic_order": "none"}, "notes_on_the_results": {"notes": ["Within 1.5 eV of the Fermi level the density of states, per eV and atom and averaged over about 0.1 eV, is highest (0.53) at −0.25 eV. Within 1.5 eV of the Fermi level it is lowest (0.33) at +0.70 eV."]}, "run_times": {"this_property": ["Our DFT code, r²SCAN single point with density of states (15 atoms, 6×6×6 k-mesh, 10×10×10 k-mesh for the density of states): 23 s on 16 vCPUs (Intel Xeon)."]}}